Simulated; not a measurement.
{"film": "amorphous HfO₂", "guest": "Cu", "method": "Plane-wave PAW DFT in our DFT code, at Γ, in fixed periodic cells with one added atom of the guest. Many starts were proposed by a learned potential, and r²SCAN found every structure here, with a cutoff of 330 eV, coarse grids and a held total spin. Energies are single points at those structures, with a free spin and the program's search for lower electronic states, in r²SCAN, r²SCAN+rVV10 and PBEsol at 570 eV, and in HSE06 and DD-PBE0 at 510 eV. (The cutoffs are smooth, and the program's warnings quote their upper ends, 10% higher.) Another method may prefer another site, spin or path than r²SCAN's. DD-PBE0 is PBE0 with 1/ε∞ of exact exchange, here 0.23. A full shell with a wide gap was tested for a magnetic state only in r²SCAN. There is no spin–orbit coupling, and no thermal or zero-point term. A cell's highest filled and lowest empty Kohn–Sham levels are given where they lie at the guest, shifted for its images, which can put them outside the gap.", "cells": "The film is modelled by 6 periodic cells, with no surface, which were chosen from 12 for a low energy and a wide gap. First the learned potential PET-MAD-S 1.6 quenched them from the melt at a median rate of about 70 K/ps, with springs to keep hot anions from pairing. r²SCAN, in an earlier build of our DFT code, then aged each by keeping whichever of over 100 local disturbances lowered it, and r²SCAN+rVV10 relaxed it to zero stress. This record uses 4 of them.", "check_against_measurements": "We found no measured energy of solution or charge level to check these against. Ten ions' bonds in silica, two silicate glasses and As₂Se₃ were a mean of 3.7% from those in X-ray absorption, and mostly too long, which missed our mark of 3%. The measured ions have compensating charges nearby, which these lack, and six are in a glass of another composition.", "known_errors": "Cells scatter by a median 0.14 eV, and in 10 trials another seed's first search moved the stablest energy by a mean of 0.15 eV (each about 6% of a typical one), and at worst by 0.65 eV. In cells four times as large, 9 energies at charge +1 moved by a mean of 0.02 eV (about 1%), 16 at +2 by 0.10 eV (2%), and 10 at higher charges by 0.25 eV (5%), and at worst by 0.53 eV. About a tenth of charged sites have a potential that is centred away from the guest, and can be further off. VASP's r²SCAN, at the same structures, differed from 21 energies of solution by a mean of 0.04 eV (1.5%). A search twice as hard found a site over 0.1 eV lower for 16 of 81 charges, and ended that much higher for 3. Real films have rarer and deeper sites, and other defects, than a few small cells do, and their density may differ.", "film_alone": {"atoms_in_a_cell": {"Hf": 36, "O": 72}, "density_g_per_cm3": 9.71, "r²SCAN_permittivity_at_Γ_as_a_median_of_three_cells": {"static": 19.0, "optical": 4.43}, "gap_at_Γ_eV": {"r²SCAN": 4.46, "r²SCAN+rVV10": 4.43, "PBEsol": 3.91, "HSE06": 5.57, "DD-PBE0": 6.14}}, "definitions": "An energy of solution is that of moving one atom from its own crystal (fcc Cu, relaxed in each semilocal method on a dense mesh), or from the vacuum, to the lowest site found in a cell. Any electrons go to or from the middle of that method's gap. A real contact sets another Fermi level, and each eV higher adds the charge × 1 eV, so a negative energy needn't mean that the metal dissolves. A charge is the whole cell's, and needn't be the guest's oxidation state. Its images are corrected by Kumagai and Oba's scheme. Charges from −1 to +2 were tried. A learned potential relaxed over 100 starts in a cell, in its voids and its bonds, and at each charge r²SCAN relaxed the lowest few and some others. In cell 1 r²SCAN also started from low sites found there for Ge, Al and Co. In cell 2 r²SCAN also started from low sites found there for Os, V, Ir and Co. In cell 3 r²SCAN also started from low sites found there for Ga and Zn. In cell 4 r²SCAN also started from low sites found there for Mg, Ti and Ga. The guest replaces no atom, so a slow reaction with the film could end lower. A charge has values only if r²SCAN leaves no loose electron, hole or spin in the film in at least half of the cells, though the film's own bonds may take up or give a pair of electrons. A level under 0 or over the gap lies in a band. Two of the film's atoms count as bonded up to 0.33 Å over their covalent radii's sum, unless both are Si, Ge, B or P and they share two or more N, O or C neighbours. A bond is listed as broken or made only if their distance also changes by over 0.5 Å, and a metal's contacts with metals, Si or Ge aren't listed.", "stablest_charge_at_mid-gap": {"r²SCAN": "+1", "r²SCAN+rVV10": "+1", "PBEsol": "+1", "HSE06": "+1", "DD-PBE0": "+1"}, "its_mean_energy_of_solution_eV": {"from_its_crystal": {"r²SCAN": 0.65, "r²SCAN+rVV10": 0.49, "PBEsol": 0.66}, "from_the_free_atom": {"r²SCAN": -3.25, "r²SCAN+rVV10": -3.65, "PBEsol": -3.42, "HSE06": -2.7, "DD-PBE0": -2.72}}, "references'_moments_μB": {"the_free_atom": 1.0}, "mean_charge_levels_over_the_valence_edge_eV": {"r²SCAN": {"+2/+1": 1.75, "+1/−1": 3.47}, "r²SCAN+rVV10": {"+2/+1": 1.74, "+1/−1": 3.47}, "PBEsol": {"+2/+1": 1.28, "+1/−1": 3.06}, "HSE06": {"+2/+1": 2.57, "+1/−1": 4.3}, "DD-PBE0": {"+2/+1": 2.81, "+1/−1": 4.57}}, "methods_agree_on": {"the_stablest_charge": true, "the_sign_from_its_crystal": true, "the_sign_from_the_free_atom": true}, "by_charge": {"−1": {"mean_from_its_crystal_eV": {"r²SCAN": 3.14, "r²SCAN+rVV10": 2.99, "PBEsol": 2.86}, "mean_from_the_free_atom_eV": {"r²SCAN": -0.76, "r²SCAN+rVV10": -1.14, "PBEsol": -1.22, "HSE06": 0.33, "DD-PBE0": 0.27}, "r²SCAN_lowest_sites": {"cell 1": {"from_its_crystal_eV": 3.73, "charge_correction_in_that_eV": 0.08, "film's_bonds_changed": "none", "neighbours_Å": "O 1.90, O 1.93, Hf 2.55, Hf 2.59, Hf 2.61", "guest's_Bader_charge_e": -0.16, "cell's_moment_μB": 0, "highest_filled_level": {"over_the_film's_valence_edge_eV": 2.48, "share_on_the_guest": 0.32}, "atoms_within_3.6_Å_of_the_guest_xyz": "O 0.72 -1.74 0.26; O -1.12 0.52 1.48; Hf -1.79 1.82 -0.11; Hf 1.55 -1.22 -1.68; Hf 1.59 2.02 -0.44; O -2.37 0.20 -1.22; O 1.50 1.58 1.59; O -0.26 2.58 -1.41; O 2.65 0.52 -1.21; O 0.77 0.02 -3.11; O -1.93 -2.29 1.16; Hf -1.24 -1.09 2.76; Hf -1.23 0.32 -2.97; O 0.05 -2.60 -2.06; Hf -0.61 -3.27 -0.20; O 0.72 -1.33 2.98; Hf -0.12 1.88 2.85; O 2.97 -0.83 1.59; O -1.04 3.13 1.42"}, "cell 2": {"from_its_crystal_eV": 2.91, "charge_correction_in_that_eV": 0.06, "film's_bonds_changed": {"broken": {"Hf–O": 14}, "made": {"Hf–O": 15}}, "neighbours_Å": "O 1.99, O 2.19, O 2.25, Hf 2.57, Hf 2.65, Hf 2.71", "guest's_Bader_charge_e": -0.06, "cell's_moment_μB": 0, "highest_filled_level": {"over_the_film's_valence_edge_eV": 2.24, "share_on_the_guest": 0.37}, "atoms_within_3.6_Å_of_the_guest_xyz": "O 1.52 1.26 -0.26; O -0.68 -0.19 -2.07; O -0.06 0.91 2.05; Hf -0.56 -1.26 2.17; O -2.27 -0.91 0.84; Hf 1.51 -2.18 0.04; O 1.67 -0.99 1.84; Hf -1.57 -1.88 -1.16; Hf 1.31 0.57 -2.38; O -2.09 2.13 0.29; Hf 2.03 1.12 1.96; O 2.41 -1.01 -1.56; O -0.22 2.74 -1.66; O -0.20 -3.27 -0.55; Hf -3.36 0.58 -0.07"}, "cell 3": {"from_its_crystal_eV": 2.76, "charge_correction_in_that_eV": 0.1, "film's_bonds_changed": {"broken": {"Hf–O": 1}, "made": {"Hf–O": 1}}, "neighbours_Å": "O 2.05, O 2.16, Hf 2.68, Hf 2.75, Hf 3.47", "guest's_Bader_charge_e": -0.27, "cell's_moment_μB": 0, "highest_filled_level": {"over_the_film's_valence_edge_eV": 2.31, "share_on_the_guest": 0.39}, "atoms_within_3.6_Å_of_the_guest_xyz": "O -1.66 0.18 1.19; O -0.40 -2.11 -0.24; Hf 2.53 0.34 -0.83; Hf 0.39 2.71 -0.14; O -0.56 -0.92 -2.67; Hf -2.26 -1.79 0.73; O -2.54 1.05 -1.24; O 1.23 1.81 -2.08; O 0.15 2.27 2.07; Hf 0.70 -2.35 -1.90; O 2.20 -2.18 -0.43; O -0.49 -2.20 2.18; Hf -0.91 0.71 2.96; O 2.31 2.17 0.29; O 0.98 0.09 3.16; O 3.14 0.00 1.13; O 1.93 -0.65 -2.65; Hf 2.22 1.44 2.24; Hf 1.02 -3.19 1.06"}, "cell 4": {"from_its_crystal_eV": 3.15, "charge_correction_in_that_eV": 0.08, "film's_bonds_changed": {"broken": {"Hf–O": 1}, "made": {"Hf–O": 2}}, "neighbours_Å": "O 2.01, O 2.14, Hf 2.75, Hf 2.80, Hf 2.92", "guest's_Bader_charge_e": -0.18, "cell's_moment_μB": 0, "highest_filled_level": {"over_the_film's_valence_edge_eV": 2.23, "share_on_the_guest": 0.32}, "atoms_within_3.6_Å_of_the_guest_xyz": "O 1.98 0.18 0.31; O -1.28 -0.87 1.48; O 1.07 -2.41 0.46; Hf 2.02 1.06 -1.50; Hf -2.66 -0.64 -0.25; O 0.76 2.65 0.28; Hf -0.73 -0.01 -2.70; O 0.76 -1.70 -2.19; Hf -1.21 2.60 -0.54; O -2.33 1.06 -1.57; O 0.13 1.97 -2.28; O -1.33 2.19 1.61; O -1.79 -1.77 -1.73; Hf -0.12 -2.45 2.14; Hf 2.82 -1.50 0.97; Hf 0.01 -3.17 -1.09; O 0.29 0.99 3.21; Hf -1.79 0.58 2.88; O 1.69 -1.41 2.73"}}}, "+1": {"mean_from_its_crystal_eV": {"r²SCAN": 0.65, "r²SCAN+rVV10": 0.49, "PBEsol": 0.66}, "mean_from_the_free_atom_eV": {"r²SCAN": -3.25, "r²SCAN+rVV10": -3.65, "PBEsol": -3.42, "HSE06": -2.7, "DD-PBE0": -2.72}, "r²SCAN_lowest_sites": {"cell 1": {"from_its_crystal_eV": 1.17, "charge_correction_in_that_eV": 0.09, "film's_bonds_changed": "none", "neighbours_Å": "O 1.90, O 1.91, O 2.04, O 2.17", "guest's_Bader_charge_e": 0.71, "cell's_moment_μB": 0, "highest_filled_level": {"over_the_film's_valence_edge_eV": 1.31, "share_on_the_guest": 0.72}, "atoms_within_3.6_Å_of_the_guest_xyz": "O -0.43 -1.52 1.06; O -0.46 1.84 -0.21; O 1.31 -0.94 -1.26; O 1.91 0.45 0.92; O -2.74 -0.30 0.48; Hf 1.09 2.32 1.26; Hf -2.20 1.72 0.92; Hf -2.00 -2.22 0.08; O -1.25 -1.96 -1.90; Hf 2.66 0.70 -1.22; Hf 0.14 -0.73 -2.94; O 1.02 1.18 -2.65; O -0.70 1.92 2.30; Hf 0.82 -1.92 2.50; O 2.04 2.68 -0.55; O 2.26 -2.44 0.96; Hf -0.31 2.91 -2.03; O -0.12 -0.35 3.55"}, "cell 2": {"from_its_crystal_eV": 0.49, "charge_correction_in_that_eV": 0.04, "film's_bonds_changed": {"broken": {"Hf–O": 36}, "made": {"Hf–O": 42}}, "neighbours_Å": "O 1.91, O 1.95, O 2.28, O 2.36", "guest's_Bader_charge_e": 0.72, "cell's_moment_μB": 0, "highest_filled_level": {"over_the_film's_valence_edge_eV": 1.51, "share_on_the_guest": 0.77}, "atoms_within_3.6_Å_of_the_guest_xyz": "O -1.31 -0.81 -1.12; O 0.60 1.66 0.83; O 2.26 -0.27 -0.07; O -0.79 -1.69 1.45; O -1.77 2.31 -0.30; Hf -2.29 0.94 -1.70; O -1.37 0.95 2.51; O 1.71 -0.47 2.60; Hf 2.41 2.07 0.01; Hf 0.58 1.31 2.88; O 1.22 -2.13 -2.18; Hf 2.52 -0.54 -2.04; Hf -2.39 -2.29 0.31; Hf 2.71 -1.81 1.38; O 1.53 -3.16 0.49; Hf -0.76 -2.20 -2.69"}, "cell 3": {"from_its_crystal_eV": 0.52, "charge_correction_in_that_eV": 0.08, "film's_bonds_changed": "none", "neighbours_Å": "O 1.86, O 1.88, Hf 3.20", "guest's_Bader_charge_e": 0.68, "cell's_moment_μB": 0, "highest_filled_level": {"over_the_film's_valence_edge_eV": 1.14, "share_on_the_guest": 0.79}, "atoms_within_3.6_Å_of_the_guest_xyz": "O -0.03 1.28 -1.36; O 0.10 -1.40 1.25; O 2.02 -1.73 -0.57; O -2.71 0.00 -0.96; O 1.88 2.37 0.35; O -0.13 -0.85 -2.97; O -0.29 -2.86 -1.37; Hf -1.88 -1.50 -2.10; Hf 0.25 3.14 -0.75; O -2.44 -0.51 2.14; Hf 2.20 -2.00 1.51; Hf -0.81 -3.27 0.65; O -2.49 -2.40 -0.24; O 2.38 -0.24 -2.53; Hf 0.83 1.02 -3.28; Hf 1.40 -2.15 -2.44"}, "cell 4": {"from_its_crystal_eV": 0.43, "charge_correction_in_that_eV": -0.06, "film's_bonds_changed": {"broken": {"Hf–O": 18}, "made": {"Hf–O": 23}}, "neighbours_Å": "O 1.86, O 1.90, O 2.22, O 2.42", "guest's_Bader_charge_e": 0.72, "cell's_moment_μB": 0, "highest_filled_level": {"over_the_film's_valence_edge_eV": 1.67, "share_on_the_guest": 0.75}, "atoms_within_3.6_Å_of_the_guest_xyz": "O 1.03 -1.55 0.03; O -1.61 0.98 0.25; O 1.16 1.66 0.92; O 0.04 1.76 -1.67; O -1.56 -2.02 0.92; Hf -2.70 -0.14 -0.98; Hf -0.68 2.82 0.14; O 2.19 0.30 -1.97; Hf 0.38 -2.68 1.52; Hf 2.32 0.48 2.18; Hf 2.72 -1.53 -1.07; O -1.76 0.32 -2.85; O 1.51 -1.36 2.79; O 3.48 -0.44 0.70; O -2.36 -2.14 -1.66"}}}, "+2": {"mean_from_its_crystal_eV": {"r²SCAN": 1.13, "r²SCAN+rVV10": 0.97, "PBEsol": 1.33}, "mean_from_the_free_atom_eV": {"r²SCAN": -2.76, "r²SCAN+rVV10": -3.17, "PBEsol": -2.74, "HSE06": -2.49, "DD-PBE0": -2.46}, "r²SCAN_lowest_sites": {"cell 1": {"from_its_crystal_eV": 1.96, "charge_correction_in_that_eV": 0.36, "film's_bonds_changed": "none", "neighbours_Å": "O 1.85, O 1.89, O 1.91, O 1.94, O 2.40, O 2.46", "guest's_Bader_charge_e": 1.14, "cell's_moment_μB": 1.0, "guest's_Hirshfeld_moment_μB": 0.63, "highest_filled_level": {"over_the_film's_valence_edge_eV": 0.05, "share_on_the_guest": 0.35}, "lowest_empty_level": {"over_the_film's_valence_edge_eV": 1.92, "share_on_the_guest": 0.6}, "atoms_within_3.6_Å_of_the_guest_xyz": "O -0.32 -1.63 -0.82; O 0.46 1.75 0.53; O -1.81 0.52 0.26; O 1.74 -0.68 0.53; O -0.32 -1.29 2.00; O 1.35 0.50 -2.00; Hf 0.73 2.33 -1.47; Hf -1.16 1.99 1.86; Hf 1.18 -2.73 0.28; Hf 1.54 -0.38 2.57; Hf -2.29 -1.04 1.71; Hf 0.53 -1.27 -2.78; Hf 3.19 -0.03 -0.94; O 0.20 1.14 3.16; O 2.30 -1.85 -1.63; O -1.15 2.32 -2.30; O 2.77 2.06 -0.59; Hf -2.85 1.77 -1.10"}, "cell 2": {"from_its_crystal_eV": 0.33, "charge_correction_in_that_eV": 0.25, "film's_bonds_changed": {"broken": {"Hf–O": 31}, "made": {"Hf–O": 36}}, "neighbours_Å": "O 1.89, O 1.90, O 2.09, O 2.13, O 2.29, O 2.43", "guest's_Bader_charge_e": 1.24, "cell's_moment_μB": 1.0, "guest's_Hirshfeld_moment_μB": 0.69, "highest_filled_level": {"over_the_film's_valence_edge_eV": 0.51, "share_on_the_guest": 0.62}, "lowest_empty_level": {"over_the_film's_valence_edge_eV": 2.1, "share_on_the_guest": 0.66}, "atoms_within_3.6_Å_of_the_guest_xyz": "O -1.21 0.86 -1.17; O 1.17 -1.16 0.94; O 1.26 1.64 -0.25; O -1.48 -1.24 0.89; O -0.55 1.70 1.44; O 0.47 -1.57 -1.80; Hf -0.36 2.86 -1.09; Hf -0.12 -2.20 2.22; Hf -3.15 0.24 -0.55; Hf 1.57 -2.93 -0.54; Hf 1.14 2.71 1.67; O -0.38 -0.50 3.42; O -3.05 1.03 1.37; O 2.86 0.57 -1.99; O -2.78 -1.70 -1.38; O 2.64 1.29 1.99; Hf -1.64 1.16 2.98"}, "cell 3": {"from_its_crystal_eV": 1.79, "charge_correction_in_that_eV": 0.37, "film's_bonds_changed": "none", "neighbours_Å": "O 1.88, O 1.93, O 1.96, O 2.05", "guest's_Bader_charge_e": 1.14, "cell's_moment_μB": 1.0, "guest's_Hirshfeld_moment_μB": 0.62, "highest_filled_level": {"over_the_film's_valence_edge_eV": -0.21, "share_on_the_guest": 0.31}, "lowest_empty_level": {"over_the_film's_valence_edge_eV": 1.6, "share_on_the_guest": 0.6}, "atoms_within_3.6_Å_of_the_guest_xyz": "O -0.58 0.59 -1.68; O 0.88 -0.28 1.70; O 1.53 1.12 -0.49; O -1.81 -0.37 0.88; O 0.96 -2.12 -1.66; Hf 0.17 2.63 -1.38; Hf 1.93 1.72 1.55; Hf -0.84 -0.93 2.75; Hf 0.38 -0.65 -3.02; O 0.49 3.13 0.62; O -1.19 -2.64 1.68; Hf -3.11 1.35 0.50; O -2.05 2.63 -0.91; Hf -2.58 -2.30 0.10; O -3.26 0.21 -1.29"}, "cell 4": {"from_its_crystal_eV": 0.47, "charge_correction_in_that_eV": 0.09, "film's_bonds_changed": {"broken": {"Hf–O": 17}, "made": {"Hf–O": 23}}, "neighbours_Å": "O 1.88, O 1.90, O 2.00, O 2.03, O 2.42", "guest's_Bader_charge_e": 1.19, "cell's_moment_μB": 1.0, "guest's_Hirshfeld_moment_μB": 0.64, "highest_filled_level": {"over_the_film's_valence_edge_eV": 0.3, "share_on_the_guest": 0.35}, "lowest_empty_level": {"over_the_film's_valence_edge_eV": 2.26, "share_on_the_guest": 0.62}, "atoms_within_3.6_Å_of_the_guest_xyz": "O -0.27 1.63 -0.91; O 0.63 -1.59 0.83; O 1.70 0.13 -1.04; O -1.69 0.64 0.93; O 0.83 1.49 1.71; O -2.06 0.12 -2.01; Hf 2.40 -1.75 -0.22; Hf -1.02 2.63 0.98; Hf 1.56 2.19 -1.40; Hf -3.05 -0.33 -0.16; O -1.93 -2.14 1.71; O 1.51 -2.17 -2.10; O 3.12 -0.64 1.52; Hf 1.97 0.32 2.98"}}}}, "charges_with_no_value": {"0": "In r²SCAN an electron lies in the film, away from the guest, in most or all of the cells."}, "doubts": ["Some of these results are doubtful; see the notes after them."], "notes_on_the_results": {"doubts": ["At charge −1 in cell 2, the charge may only just stay at the guest, as it didn't in the search's first look, which can have been at another site.", "At charge −1 in cell 2, the film ends 0.40 eV lower in r²SCAN once the guest is taken out again, and that gain isn't counted.", "At charge −1 in cell 3, the film ends 0.08 eV lower in r²SCAN once the guest is taken out again, and that gain isn't counted.", "At charge +1 in cell 2, the film ends 1.30 eV lower in r²SCAN once the guest is taken out again, and that gain isn't counted.", "At charge +1 in cell 4, the film ends 0.17 eV lower in r²SCAN once the guest is taken out again, and that gain isn't counted.", "At charge +2 in cell 2, the film ends 0.64 eV lower in r²SCAN once the guest is taken out again, and that gain isn't counted.", "At charge +2 in cell 4, the film ends 0.17 eV lower in r²SCAN once the guest is taken out again, and that gain isn't counted."]}, "run_times": ["the guest's starting places, by geometry alone, 4 runs: 5 to 9 s each on 4 vCPUs (AMD EPYC).", "relaxations with a learned potential, and not DFT, 32 runs (109 atoms): 4 to 20 s each on one shared H100.", "relaxations at each charge, in r²SCAN at the searches' cutoff, in our DFT code, 4 runs (109 atoms): 68 to 111 s each on one H200.", "relaxations at each charge, in r²SCAN at the searches' cutoff, in our DFT code, 18 runs (109 atoms): 293 to 1,333 s each on 4 vCPUs (AMD EPYC, AMD EPYC 9755, Intel Xeon).", "single points in r²SCAN, then r²SCAN+rVV10, then PBEsol, with the search for lower states, in our DFT code, 20 runs (108 to 109 atoms): 116 to 1,449 s each on 8 vCPUs (AMD EPYC, AMD EPYC 9755, Intel Xeon).", "single points in HSE06, then DD-PBE0, with the search for lower states, in our DFT code, 14 runs (108 to 109 atoms): 16 to 42 s each on one H200.", "relaxations of the film with the guest taken out, in r²SCAN at the searches' cutoff, in our DFT code, 14 runs (108 atoms): 152 to 620 s each on 4 vCPUs (AMD EPYC, AMD EPYC 9755).", "single points in r²SCAN, with the search for lower states, in our DFT code, 13 runs (108 atoms): 109 to 648 s each on 8 vCPUs (AMD EPYC 9755, Intel Xeon).", "single points in HSE06, then DD-PBE0, with the search for lower states, in our DFT code, 6 runs (109 atoms): 20 to 40 s each on one H100.", "the free atom in r²SCAN, in our DFT code (1 atoms): 21 s on 8 vCPUs (AMD EPYC).", "the free atom in r²SCAN+rVV10, in our DFT code (1 atoms): 31 s on 8 vCPUs (AMD EPYC).", "the free atom in PBEsol, in our DFT code (1 atoms): 10 s on 8 vCPUs (AMD EPYC).", "the free atom in HSE06, in our DFT code (1 atoms): 35 s on 8 vCPUs (AMD EPYC).", "the free atom in DD-PBE0, in our DFT code (1 atoms): 31 s on 8 vCPUs (AMD EPYC).", "the guest's own crystal, relaxed in r²SCAN, in our DFT code (1 atoms): 8 s on 8 vCPUs (AMD EPYC).", "the guest's own crystal, relaxed in r²SCAN+rVV10, in our DFT code (1 atoms): 10 s on 8 vCPUs (AMD EPYC).", "the guest's own crystal, relaxed in PBEsol, in our DFT code (1 atoms): 7 s on 8 vCPUs (AMD EPYC)."]}